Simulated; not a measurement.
{"formula": "AsOF", "space_group": "P2_1/c", "property": "band gap", "method": {"name": "HSE06, without phonons or spin–orbit coupling, but for the values that name the coupling", "program": "dft", "known_error": "In our tests on crystals other than halides to which it gave 4 to 6 eV, HSE06 missed 14 measured band gaps by 0.4 eV on average, nearly always too narrow, and 28 edges of absorption by as much, either way."}, "notes": ["HSE06's band edges were sought on its k-mesh, at points where the ground state's bands lie at or near their edges, and where its own levels pointed to a narrower gap. So a place that symmetry doesn't fix is usually taken from those bands, and is only rough.", "Coordinates of k are in the reciprocal axes of the conventional cell."], "caution": "The crystal's structure or ground state is in some doubt; see the notes after the results.", "values": {"band_gap_eV": 5.4, "gap_type": "indirect, but nearly direct", "valence_top_at": "near k = (0.37, 0, 0.07)", "conduction_bottom_at": "near k = (0.25, 0, 0.13)", "least_direct_gap_eV": 5.42, "least_direct_gap_at": "near k = (0.3, 0, 0.12)", "band_gap_with_spin_orbit_eV": 5.4}, "structure": {"cell": {"a": 4.921, "b": 4.515, "c": 9.194, "beta": 111.96}, "sites": [["As", "4e", 0.2406, 0.2188, 0.3123], ["O", "4e", 0.1313, 0.6572, 0.7767], ["F", "4e", 0.246, 0.2273, 0.5069]], "relaxed_in": "r²SCAN+rVV10", "starting_structure": "a calculated one, made by putting other elements into a structure from the Materials Project or the Crystallography Open Database and relaxing it with the learned potential PET-OMat"}, "ground_state": {"method": "r²SCAN+rVV10", "program": "dft", "energy_above_hull_meV_per_atom": 0, "band_gap_eV": 4.5, "magnetic_order": "none"}, "notes_on_the_results": {"notes": ["At their nearest, the two edges' k-points lie 0.16 Å⁻¹ apart.", "Spin–orbit coupling doesn't change the gap in r²SCAN on this structure, and so is taken not to change HSE06's.", "The remaining notes are on the crystal's structure and ground state.", "The crystal's relaxation moved far from the starting structure."]}, "run_times": {"this_property": ["HSE06 single point with band energies (12 atoms, 24 k-points, bands at 5 k-points): 8 s on 16 vCPUs (AMD EPYC).", "r²SCAN single point, 2 runs (12 atoms): 8 s (60 k-points) and 23 s (192 k-points) on 4 vCPUs (Intel Xeon).", "r²SCAN single point with band energies (12 atoms, 60 k-points, bands at 121 k-points): 13 s on 16 vCPUs (Intel Xeon).", "r²SCAN single point with band energies, 2 runs (12 atoms, 60 k-points): 15 s (bands at 26 k-points) and 23 s (bands at 43 k-points) on 4 vCPUs (Intel Xeon).", "r²SCAN+SOC single point with band energies (12 atoms, 60 k-points, with a search for the band edges over many further k-points): 12 s on 16 vCPUs (Intel Xeon).", "Together these used 13 vCPU-minutes.", "Of these, the runs added for a study of the band edges with spin–orbit coupling (methods run: r²SCAN, r²SCAN+SOC) used 11 vCPU-minutes.", "A calculation may also rest on runs that weren't added for it."]}}